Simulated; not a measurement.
{"step": "HfNBr2* + H* → HfNBr* + HBr*", "face": "HfN(100)", "about": "Part of a network of reactions for the thermal atomic layer deposition of HfN on itself. The slab was cut from the crystal at rev-vdW-DF2's lattice (a = 4.529 Å), and is 6.9 Å thick, with its lowest 50% of atoms held and Hf and N outermost. In rev-vdW-DF2 it had the lowest surface energy of 6 endings with the film's own formula, of 6 low-index faces that aren't polar, each in its smallest cell. In rev-vdW-DF2's tests of this slab with Cl, CO and an adatom, a finer k-mesh than the energies' moved an energy of adsorption by up to 0.02 eV (1.1%), a wider cell (where the site was the same) by 0.01 eV (0.6%), and more held layers by 0.07 eV (3.0%), where the percentages are of those energies' mean size. Its low work function can bring the program's warning of density in the vacuum, but 7.5 Å more vacuum moved the energies of NH₃, NH₂ and Br by at most 0.001 eV (0.1% of their binding). Vibrations are taken on a rigid slab, so by the reduced mass the stretch of a bond to one of its N, other than H's, can be a quarter or more too low.", "method": "Plane-wave PAW DFT in our DFT code. rev-vdW-DF2 made the structures and vibrations, from starts that learned potentials proposed, and r²SCAN+rVV10, optB88-vdW and RPBE are single points on those structures. optB88-vdW is close kin to rev-vdW-DF2, so their agreement shows little, and RPBE has no dispersion, so it binds large fragments too weakly. A star marks what is adsorbed. Each fragment is alone in its cell on a clean face, where a film that grows is crowded and rough. Energies are electronic, with no zero-point energy unless they say so. The slab is Hf40N40, with its lowest 40 atoms held, in a cell of 1.03 nm² by 25 Å, with a dipole correction. Its k-mesh is 2×2 shifted for structures and 3×3 for energies, which are extrapolated from a Gaussian smearing of 0.2 eV. Each energy had a search for lower electronic states. rev-vdW-DF2's also tested for a magnet, and the other methods have spin only where it found one. Wavenumbers are with the slab held still, so by the reduced mass the stretch of a bond to one of its atoms is too low, by up to about half where that atom is much the lighter. Reactants and products are each at their lowest found, and apart, from runs that aren't among those timed here. Atoms count as bonded within 1.22 times the sum of their covalent radii plus 0.1 Å, and hollows of different stacking aren't told apart.", "search": "The learned potential PET-MAD began 36 scans and 80 guesses with the bonds half made, and refined the lowest, which it also tried at 24 other places. Another learned potential climbed from 32 copies of the lowest tops. DFT tried 1 of the lowest paths, and a lower one may exist. Moves between sites and conformers are taken to be faster than the step. One calculator jumped between all these structures, which is the likely cause of any warning on its trajectory's energy.", "known_errors": ["Against 15 barriers of small molecules on Ru, Rh, Ir and NiAl, derived from measurements (three are those of functionals that match molecular beams, one of them RPBE), the mean absolute error was 0.41 eV (46% of the mean size) in rev-vdW-DF2, 0.50 (55%) in r²SCAN+rVV10, 0.35 (39%) in optB88-vdW and 0.16 (18%) in RPBE. On average rev-vdW-DF2 put the 7 from the gas 0.56 eV (77%) too low, the 5 splittings on the surface 0.29 eV (31%) too low and the 3 recombinations 0.28 eV (22%) too high. In rev-vdW-DF2, 29 differences between them of over 0.2 eV (0.87 on average) were 58% off, and 86% had the right sign. So rev-vdW-DF2 missed our pass mark (0.2 eV and 25%, with differences under 50% off and 85% right in sign). RPBE met it. Trends between faces are barely tested. No measured case had a halogen, a precursor or a large ligand, or was on Mo or a silicide.", "In all 26 whole reactions that were checked against tabulated enthalpies (of metal halides, carbonyls and RuO₄), all four methods put the way from the gaseous precursor to the film too far uphill, by a mean 1.6 to 1.9 eV a molecule (47% to 57% of the mean size). Their spread doesn't show this error, and how it's shared among the steps is unknown.", "A random 162 steps were searched again on PET-MAD alone, about three times as hard and from another seed. In rev-vdW-DF2 its top was over 0.1 eV lower (about 14% of a typical barrier) in 24, and that much higher in 11. Only 10 of the lower ones were converged saddles that lead to the products, and those were at most 0.5 eV lower.", "As a test of the program alone, VASP made r²SCAN+rVV10 single points on the same structures for 1099 steps of smaller fragments without spin. Its barriers differed from our DFT code's by a mean 0.004 eV (0.6% of their mean size), and by at most 0.03."], "outcome": "On the lowest proposed path DFT couldn't converge this step's saddle, so the barrier is only an estimate, which may be too high or too low. The top is no stationary point: DFT relaxed it with its reacting coordinates held where PET-MAD's path was highest, and with springs on any other bond within the adsorbate that was about to part. ", "in_rev-vdW-DF2": {"apart": {"HfNBr2*": "Hf to 4 Hf and 1 N; Br to 1 Hf (×2); N to 1 Hf", "H*": "H to 1 Hf", "HfNBr*": "Hf to 4 Hf and 1 N; Br to 1 Hf; N to 1 Hf"}, "at_the_top": {"bonds_to_the_slab_Å": {"Hf1–N(s)": [2.12], "Hf1–Hf(s)": [2.98, 3.2, 3.23, 3.33], "Br2–Hf(s)": [2.84], "Br3–Hf(s)": [2.96], "N4–Hf(s)": [2.0]}, "own_bonds_Å": {"Hf1–Br2": 2.69, "Hf1–N4": 1.87, "Br3–H5": 1.49}, "bader_charge_e": -0.77, "bader_charges_e": {"Hf1": 1.39, "Br2": -0.68, "Br3": -0.27, "N4": -1.39, "H5": 0.19}, "work_function_eV": {"clean": 2.87, "with_it": 3.62}, "d_band_centre_of_the_bonded_atoms_when_clean_eV": 1.44, "moment_of_the_cell_μB": 0.22, "largest_move_of_a_slab_atom_Å": 0.31, "wavenumbers_cm-1": "268i 35 44 53 70 90 96 100 145 151 186 194 585 761 1900", "structure_Å": "Hf1 0.00 0.00 2.16; Br2 2.45 -0.93 2.78; Br3 3.96 2.74 2.80; N4 -0.98 -1.59 2.13; H5 3.31 1.75 1.89; Hf(s) 1.07 2.22 -0.08; Hf(s) 2.17 -0.93 -0.05; Hf(s) -2.00 1.19 -0.04; Hf(s) -1.00 -1.98 0.16; N(s) 0.09 0.08 0.04; Hf(s) 4.14 3.17 -0.12"}}, "notes": ["HBr* has no energy, as it relaxed to Br* + H*."], "doubts": ["Some of these results are doubtful; see the notes after them."], "notes_on_the_results": {"doubts": ["No minimum was found for HBr on this face, so the barrier leaves out the products. With HBr as a gas they lie 3.37 eV above the reactants in rev-vdW-DF2, and 0.27 eV above this top, so freeing it takes at least that much more."]}, "run_times": ["a search for a fragment's poses with the learned potential PET-MAD (84 atoms): 418 s on 16 vCPUs (AMD EPYC).", "a search for a step's saddles with the learned potential PET-MAD (85 atoms): 4,298 s on 16 vCPUs (Intel Xeon).", "rev-vdW-DF2 search for a saddle and its ends in our DFT code, with the learned potential PET-MAD choosing the steps (85 atoms): 12,425 s on 16 vCPUs (AMD EPYC).", "rev-vdW-DF2 relaxation of a slab in our DFT code (80 atoms): 41 s on 16 vCPUs (AMD EPYC).", "rev-vdW-DF2 single point on a slab in our DFT code, with a search for lower electronic states, 3 runs (80 to 85 atoms): 50 to 3,617 s each on 16 vCPUs (AMD EPYC, Intel Xeon).", "r²SCAN+rVV10 single point on a slab in our DFT code, with a search for lower electronic states, 2 runs (80 to 85 atoms): 185 to 1,307 s each on 16 vCPUs (AMD EPYC).", "optB88-vdW single point on a slab in our DFT code, with a search for lower electronic states, 2 runs (80 to 85 atoms): 68 to 699 s each on 16 vCPUs (AMD EPYC).", "RPBE single point on a slab in our DFT code, with a search for lower electronic states, 2 runs (80 to 85 atoms): 60 to 636 s each on 16 vCPUs (AMD EPYC).", "searches for saddles and their ends with a learned potential, and not DFT (85 atoms): 30 s on one shared H100.", "rev-vdW-DF2 force constants of an adsorbate by finite differences in our DFT code (85 atoms): 1,420 s on 16 vCPUs (AMD EPYC)."]}